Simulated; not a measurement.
{"formula": "Ti5CoNi4", "space_group": "P4/mmm", "property": "orbital make-up of the electronic states", "method": {"name": "r²SCAN, with Löwdin's projections of the states", "program": "our DFT code", "known_error": "In our tests on 61 crystals, our DFT code and VASP agreed within 0.05 eV on a centre and 1 point on a share nine times in ten, but another choice of orbitals often changes a share by 10 to 60% of itself, and typically moves a centre by 0.1 eV, or by 0.3 for an early metal's d and 0.7 for a metal's p."}, "notes": ["Our DFT code projects the states on free atoms' orbitals, made orthogonal by Löwdin's method, and our own script averages over energy, so counts and shares are approximate.", "A shell's centre is the mean energy of the middle 80% of its filled states, over all its element's atoms, and its marks are the means around their 10% and 90% points. Its count includes its share of the bonds, so a formally empty shell has one too.", "Energies are from the Fermi level, and states are counted down to −12 eV, or −17 for Ti 3d. A shell may have gaps between its marks, so its centre is a mean and needn't be a level. Weight in a distant band can pull a mark far out, and the centre too.", "Densities of states are of both spins, and are converged to about 5%, except beside narrow peaks and in dips. Those at the Fermi level are averaged over about 0.1 eV, so beside a steep edge they take in its tail.", "The rest of the states lies in shells that aren't named, such as most elements' outer s, or in no orbital, as between the atoms. Most metals' empty p shells aren't projected on, so their neighbours' counts and shares take in part of that weight.", "The remaining notes are on the crystal's structure and ground state.", "r²SCAN puts the magnetic metals Cr, Fe and Co too low in energy beside many of their compounds, so one that has been made can seem unstable, most of all where that element is among its competing phases.", "r²SCAN can give a metal moments that are too large, or that the real one lacks, and can choose the wrong order."], "caution": "The crystal's structure or ground state is in some doubt; see the notes after the results.", "structure": {"cell": {"a": 2.944, "c": 15.496}, "sites": [["Ti", "1a", 0, 0, 0], ["Ti", "2g", 0, 0, 0.2012], ["Ti", "2g", 0, 0, 0.4021], ["Co", "1d", 0.5, 0.5, 0.5], ["Ni", "2h", 0.5, 0.5, 0.0908], ["Ni", "2h", 0.5, 0.5, 0.3113]], "relaxed_in": "r²SCAN", "starting_structure": "a calculated one from the Alexandria database"}, "values": {"filled_shells": {"Ti 3d": {"electrons_per_atom": 2.9, "centre_eV": -2.27, "lower_mark_eV": -4.2, "upper_mark_eV": -0.3}, "Co 3d": {"electrons_per_atom": 7.8, "centre_eV": -2.67, "lower_mark_eV": -4.1, "upper_mark_eV": -1.5}, "Ni 3d": {"electrons_per_atom": 8.8, "centre_eV": -2.49, "lower_mark_eV": -3.6, "upper_mark_eV": -1.2}}, "states_at_the_fermi_level_per_eV_per_atom": 0.87, "mean_states_per_eV_per_atom_in_ranges_from_the_fermi_level": {"−1.5 to 0 eV": 0.75, "−0.3 to 0 eV": 0.89, "0 to 0.3 eV": 1.01, "0 to 1.5 eV": 1.26}, "shares_at_the_fermi_level_percent": {"Ti 3d": 57, "Ni 3d": 25, "Co 3d": 3, "the rest": 16}, "states_at_the_fermi_level_per_eV_per_atom_of_its_element": {"Ti 3d": 1.0, "Co 3d": 0.24, "Ni 3d": 0.53}}, "ground_state": {"method": "r²SCAN", "program": "our DFT code", "energy_above_hull_meV_per_atom": 55, "magnetic_order": "ferrimagnetic", "kind_of_order_is_decided_in_this_method": false}, "notes_on_the_results": {"notes": ["Within 1.5 eV of the Fermi level the density of states, per eV and atom and averaged over about 0.1 eV, is highest (1.47) at +0.90 eV. Within 1.5 eV of the Fermi level it is lowest (0.39) at −1.20 eV.", "The remaining notes are on the crystal's structure and ground state.", "The magnetic order is undecided, since the lowest states are too close to rank with confidence."]}, "run_times": {"this_property": ["Our DFT code, r²SCAN single point with density of states, 2 runs (10 atoms, 2,420-point k-mesh for the density of states, spin-polarised): 46 s (432 k-points) and 1.7 min (1,296 k-points) on 16 vCPUs (AMD EPYC)."]}}